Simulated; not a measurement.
{"material": "amorphous Sn₀.₅Ti₀.₅O₁.₄₅N₀.₃₆ on GaN", "family": "amorphous insulators on GaN and silicon carbide", "design": {"channel": "GaN", "host": "Ti", "guest": "Sn", "share": 0.5, "nitrogen": 0.2}, "what": "one periodic stack of amorphous Sn₀.₅Ti₀.₅O₁.₄₅N₀.₃₆ and GaN(0001), with two interfaces", "formula": "Ga120Sn20Ti20H18N136O65", "method": "Quenched from the melt with the learned potential PET-MAD, and partly relaxed in r²SCAN with the channel's inner planes held. The barriers use this stack's line-up, HSE06 edges for the channel, and dielectric-dependent PBE0 edges for the vibrating glass. The channel is two mirrored halves, whose backs are capped with hydrogen and face each other across a gap.", "check_against_measurements": {"summary": "Barriers for holes were compared with 18 photoemission values from three groups, mostly of simple oxides on GaN. A change of insulator within one group's values was 0.63 eV off, against 1.03 eV for predicting no change, but among the metal oxides alone it was hardly better than predicting no change. Barriers for electrons failed the same check (1.6 eV off, no better than no change), and oxynitrides, the interface's own dipole and the other properties are unchecked.", "properties": {"barrier for holes": {"bar": "missed, with an error in a change of 0.63 eV, where 0.5 was allowed and predicting no change gives 1.03", "least_change_taken_as_resolved": "0.65 eV"}}, "failed": {"barrier for electrons": "an error in a change of 1.63 eV, against a bar of 0.50 and 1.60 for predicting no change"}}, "known_limit": "Against 12 measured cases on GaN and SiC, ten of this method's conduction edges were within about 0.8 eV, as often high as low. MgO's was about 3 eV too low, and that of an oxide of Al and Ti 1.5 eV too high. So a change in the barrier for electrons between insulators was no better than predicting none.", "caveats": ["By our own rule, a cell is partly crystallised if its cations' strongest Bragg peak is over half a perfect crystal's. Glassy ones have 0.15 to 0.4 of it, and some lie between.", "The hybrid's gaps of these glasses can miss those of real films by about 2 eV either way. Silica's is 9.9 eV against a measured 8.9 (Afanas'ev and Stesmans, 2000), and MgO's barriers on GaN are 2.3 eV for holes and 0.1 for electrons, against a measured 1.2 and 2.8 (Supardan and colleagues, 2019)."], "against_photoemission": "This very pair wasn't compared. In the check's TiO₂ on GaN, the insulator's conduction edge over the channel's valence edge is 0.53 eV above one group's measured value, and the barrier for holes is 0.34 eV above one group's measured value. Nitrogen moves the valence edge, and this design may miss by another amount.", "quench_ps": 14.1, "partly_crystallised": false, "strongest_bragg_peak_of_the_cations": 0.223, "barriers_ev": {"electrons": -0.37, "holes": 0.485}, "r2scan_gap_at_one_k_point_ev": 0.823, "largest_force_left_ev_angstrom": 0.07, "structure_from_learned_potential": {"lattice_angstrom": [[9.567, 5.524, 0.0], [-9.567, 5.524, 0.0], [0.0, 0.0, 45.909]], "sites_fractional": [["Ga", 0.0023, 0.5038, 0.6101], ["Ga", 0.1688, 0.8375, 0.6092], ["Ga", 0.0022, 0.0035, 0.609], ["Ga", 0.1704, 0.3376, 0.6096], ["Ga", 0.3378, 0.6712, 0.6085], ["Ga", 0.336, 0.1695, 0.6102], ["Ga", 0.5039, 0.5029, 0.6109], ["Ga", 0.6667, 0.8378, 0.613], ["Ga", 0.5059, 0.0048, 0.6139], ["Ga", 0.6748, 0.3399, 0.6125], ["Ga", 0.8354, 0.6745, 0.6132], ["Ga", 0.8366, 0.1731, 0.6101], ["N", 0.1688, 0.6712, 0.596], ["N", 0.3387, 0.0032, 0.5978], ["N", 0.1694, 0.1701, 0.5961], ["N", 0.3377, 0.5026, 0.5969], ["N", 0.5043, 0.8401, 0.5972], ["N", 0.5055, 0.3357, 0.5978], ["N", 0.6663, 0.6718, 0.5975], ["N", 0.8342, 0.0036, 0.5974], ["N", 0.6694, 0.1724, 0.5977], ["N", 0.8362, 0.5076, 0.5974], ["N", 0.0019, 0.8367, 0.5968], ["N", 0.0042, 0.3375, 0.5963], ["Ga", 0.1664, 0.667, 0.554], ["Ga", 0.3349, 0.0005, 0.5549], ["Ga", 0.167, 0.1669, 0.5541], ["Ga", 0.3342, 0.5001, 0.5543], ["Ga", 0.5017, 0.8353, 0.5549], ["Ga", 0.5014, 0.3337, 0.555], ["Ga", 0.6669, 0.6678, 0.5551], ["Ga", 0.8327, 1.0, 0.5548], ["Ga", 0.6665, 0.1675, 0.5551], ["Ga", 0.8332, 0.5011, 0.5551], ["Ga", 0.9995, 0.8328, 0.5544], ["Ga", 0.0004, 0.3337, 0.5542], ["N", 0.0, 0.5, 0.5406], ["N", 0.1667, 0.8333, 0.5406], ["N", 0.0, 0.0, 0.5406], ["N", 0.1667, 0.3333, 0.5406], ["N", 0.3333, 0.6667, 0.5406], ["N", 0.3333, 0.1667, 0.5406], ["N", 0.5, 0.5, 0.5406], ["N", 0.6667, 0.8333, 0.5406], ["N", 0.5, 0.0, 0.5406], ["N", 0.6667, 0.3333, 0.5406], ["N", 0.8333, 0.6667, 0.5406], ["N", 0.8333, 0.1667, 0.5406], ["Ga", 0.0, 0.5, 0.498], ["Ga", 0.1667, 0.8333, 0.498], ["Ga", 0.0, 0.0, 0.498], ["Ga", 0.1667, 0.3333, 0.498], ["Ga", 0.3333, 0.6667, 0.498], ["Ga", 0.3333, 0.1667, 0.498], ["Ga", 0.5, 0.5, 0.498], ["Ga", 0.6667, 0.8333, 0.498], ["Ga", 0.5, 0.0, 0.498], ["Ga", 0.6667, 0.3333, 0.498], ["Ga", 0.8333, 0.6667, 0.498], ["Ga", 0.8333, 0.1667, 0.498], ["N", 0.1667, 0.6667, 0.4841], ["N", 0.3333, 1.0, 0.4841], ["N", 0.1667, 0.1667, 0.4841], ["N", 0.3333, 0.5, 0.4841], ["N", 0.5, 0.8333, 0.4841], ["N", 0.5, 0.3333, 0.4841], ["N", 0.6667, 0.6667, 0.4841], ["N", 0.8333, 1.0, 0.4841], ["N", 0.6667, 0.1667, 0.4841], ["N", 0.8333, 0.5, 0.4841], ["N", 0.0, 0.8333, 0.4841], ["N", 1.0, 0.3333, 0.4841], ["Ga", 0.1667, 0.6667, 0.4414], ["Ga", 0.3333, 1.0, 0.4414], ["Ga", 0.1667, 0.1667, 0.4414], ["Ga", 0.3333, 0.5, 0.4414], ["Ga", 0.5, 0.8333, 0.4414], ["Ga", 0.5, 0.3333, 0.4414], ["Ga", 0.6667, 0.6667, 0.4414], ["Ga", 0.8333, 1.0, 0.4414], ["Ga", 0.6667, 0.1667, 0.4414], ["Ga", 0.8333, 0.5, 0.4414], ["Ga", 0.0, 0.8333, 0.4414], ["Ga", 1.0, 0.3333, 0.4414], ["N", 0.0, 0.5, 0.4275], ["N", 0.1667, 0.8333, 0.4275], ["N", 0.0, 0.0, 0.4275], ["N", 0.1667, 0.3333, 0.4275], ["N", 0.3333, 0.6667, 0.4275], ["N", 0.3333, 0.1667, 0.4275], ["N", 0.5, 0.5, 0.4275], ["N", 0.6667, 0.8333, 0.4275], ["N", 0.5, 0.0, 0.4275], ["N", 0.6667, 0.3333, 0.4275], ["N", 0.8333, 0.6667, 0.4275], ["N", 0.8333, 0.1667, 0.4275], ["Ga", 0.0, 0.5, 0.3849], ["Ga", 0.1667, 0.8333, 0.3849], ["Ga", 0.0, 0.0, 0.3849], ["Ga", 0.1667, 0.3333, 0.3849], ["Ga", 0.3333, 0.6667, 0.3849], ["Ga", 0.3333, 0.1667, 0.3849], ["Ga", 0.5, 0.5, 0.3849], ["Ga", 0.6667, 0.8333, 0.3849], ["Ga", 0.5, 0.0, 0.3849], ["Ga", 0.6667, 0.3333, 0.3849], ["Ga", 0.8333, 0.6667, 0.3849], ["Ga", 0.8333, 0.1667, 0.3849], ["N", 0.1667, 0.6667, 0.3709], ["N", 0.3333, 1.0, 0.3709], ["N", 0.1667, 0.1667, 0.3709], ["N", 0.3333, 0.5, 0.3709], ["N", 0.5, 0.8333, 0.3709], ["N", 0.5, 0.3333, 0.3709], ["N", 0.6667, 0.6667, 0.3709], ["N", 0.8333, 1.0, 0.3709], ["N", 0.6667, 0.1667, 0.3709], ["N", 0.8333, 0.5, 0.3709], ["N", 0.0, 0.8333, 0.3709], ["N", 1.0, 0.3333, 0.3709], ["H", 0.3333, 1.0, 0.3487], ["H", 0.1667, 0.1667, 0.3487], ["H", 0.3333, 0.5, 0.3487], ["H", 0.5, 0.8333, 0.3487], ["H", 0.6667, 0.6667, 0.3487], ["H", 0.6667, 0.1667, 0.3487], ["H", 0.8333, 0.5, 0.3487], ["H", 0.0, 0.8333, 0.3487], ["H", 1.0, 0.3333, 0.3487], ["Ga", 0.9987, 0.4971, 0.9988], ["Ga", 0.1617, 0.8294, 0.9997], ["Ga", 0.9982, 0.9968, 0.0011], ["Ga", 0.1643, 0.3309, 0.0008], ["Ga", 0.3294, 0.6623, 0.9981], ["Ga", 0.3303, 0.164, 0.9996], ["Ga", 0.4951, 0.4983, 0.0006], ["Ga", 0.6631, 0.8312, 0.0004], ["Ga", 0.4971, 0.9994, 0.0001], ["Ga", 0.6596, 0.329, 0.0019], ["Ga", 0.8253, 0.6574, 0.0001], ["Ga", 0.8318, 0.1606, 0.9995], ["N", 0.1651, 0.6648, 0.0129], ["N", 0.3292, 0.9965, 0.0134], ["N", 0.1645, 0.163, 0.0138], ["N", 0.3307, 0.4995, 0.0146], ["N", 0.4962, 0.8312, 0.0125], ["N", 0.4937, 0.3307, 0.014], ["N", 0.6623, 0.665, 0.0139], ["N", 0.8306, 0.9947, 0.0142], ["N", 0.6641, 0.1635, 0.0143], ["N", 0.8294, 0.4946, 0.0142], ["N", 0.9941, 0.8269, 0.0139], ["N", 0.9969, 0.3299, 0.0137], ["Ga", 0.1667, 0.6662, 0.0559], ["Ga", 0.3328, 0.9995, 0.0563], ["Ga", 0.1668, 0.1665, 0.0566], ["Ga", 0.3332, 0.5004, 0.0566], ["Ga", 0.4991, 0.8327, 0.0561], ["Ga", 0.499, 0.333, 0.0568], ["Ga", 0.6664, 0.6666, 0.0566], ["Ga", 0.8331, 0.9997, 0.0567], ["Ga", 0.6668, 0.1662, 0.0566], ["Ga", 0.8335, 0.4996, 0.0566], ["Ga", 0.9993, 0.8322, 0.0565], ["Ga", 0.9996, 0.3332, 0.0562], ["N", 0.0, 0.5, 0.0705], ["N", 0.1667, 0.8333, 0.0705], ["N", 0.0, 0.0, 0.0705], ["N", 0.1667, 0.3333, 0.0705], ["N", 0.3333, 0.6667, 0.0705], ["N", 0.3333, 0.1667, 0.0705], ["N", 0.5, 0.5, 0.0705], ["N", 0.6667, 0.8333, 0.0705], ["N", 0.5, 0.0, 0.0705], ["N", 0.6667, 0.3333, 0.0705], ["N", 0.8333, 0.6667, 0.0705], ["N", 0.8333, 0.1667, 0.0705], ["Ga", 0.0, 0.5, 0.1131], ["Ga", 0.1667, 0.8333, 0.1131], ["Ga", 0.0, 0.0, 0.1131], ["Ga", 0.1667, 0.3333, 0.1131], ["Ga", 0.3333, 0.6667, 0.1131], ["Ga", 0.3333, 0.1667, 0.1131], ["Ga", 0.5, 0.5, 0.1131], ["Ga", 0.6667, 0.8333, 0.1131], ["Ga", 0.5, 0.0, 0.1131], ["Ga", 0.6667, 0.3333, 0.1131], ["Ga", 0.8333, 0.6667, 0.1131], ["Ga", 0.8333, 0.1667, 0.1131], ["N", 0.1667, 0.6667, 0.1271], ["N", 0.3333, 1.0, 0.1271], ["N", 0.1667, 0.1667, 0.1271], ["N", 0.3333, 0.5, 0.1271], ["N", 0.5, 0.8333, 0.1271], ["N", 0.5, 0.3333, 0.1271], ["N", 0.6667, 0.6667, 0.1271], ["N", 0.8333, 1.0, 0.1271], ["N", 0.6667, 0.1667, 0.1271], ["N", 0.8333, 0.5, 0.1271], ["N", 0.0, 0.8333, 0.1271], ["N", 1.0, 0.3333, 0.1271], ["Ga", 0.1667, 0.6667, 0.1697], ["Ga", 0.3333, 1.0, 0.1697], ["Ga", 0.1667, 0.1667, 0.1697], ["Ga", 0.3333, 0.5, 0.1697], ["Ga", 0.5, 0.8333, 0.1697], ["Ga", 0.5, 0.3333, 0.1697], ["Ga", 0.6667, 0.6667, 0.1697], ["Ga", 0.8333, 1.0, 0.1697], ["Ga", 0.6667, 0.1667, 0.1697], ["Ga", 0.8333, 0.5, 0.1697], ["Ga", 0.0, 0.8333, 0.1697], ["Ga", 1.0, 0.3333, 0.1697], ["N", 0.0, 0.5, 0.1837], ["N", 0.1667, 0.8333, 0.1837], ["N", 0.0, 0.0, 0.1837], ["N", 0.1667, 0.3333, 0.1837], ["N", 0.3333, 0.6667, 0.1837], ["N", 0.3333, 0.1667, 0.1837], ["N", 0.5, 0.5, 0.1837], ["N", 0.6667, 0.8333, 0.1837], ["N", 0.5, 0.0, 0.1837], ["N", 0.6667, 0.3333, 0.1837], ["N", 0.8333, 0.6667, 0.1837], ["N", 0.8333, 0.1667, 0.1837], ["Ga", 0.0, 0.5, 0.2263], ["Ga", 0.1667, 0.8333, 0.2263], ["Ga", 0.0, 0.0, 0.2263], ["Ga", 0.1667, 0.3333, 0.2263], ["Ga", 0.3333, 0.6667, 0.2263], ["Ga", 0.3333, 0.1667, 0.2263], ["Ga", 0.5, 0.5, 0.2263], ["Ga", 0.6667, 0.8333, 0.2263], ["Ga", 0.5, 0.0, 0.2263], ["Ga", 0.6667, 0.3333, 0.2263], ["Ga", 0.8333, 0.6667, 0.2263], ["Ga", 0.8333, 0.1667, 0.2263], ["N", 0.1667, 0.6667, 0.2402], ["N", 0.3333, 1.0, 0.2402], ["N", 0.1667, 0.1667, 0.2402], ["N", 0.3333, 0.5, 0.2402], ["N", 0.5, 0.8333, 0.2402], ["N", 0.5, 0.3333, 0.2402], ["N", 0.6667, 0.6667, 0.2402], ["N", 0.8333, 1.0, 0.2402], ["N", 0.6667, 0.1667, 0.2402], ["N", 0.8333, 0.5, 0.2402], ["N", 0.0, 0.8333, 0.2402], ["N", 1.0, 0.3333, 0.2402], ["H", 0.3333, 1.0, 0.2625], ["H", 0.1667, 0.1667, 0.2625], ["H", 0.3333, 0.5, 0.2625], ["H", 0.5, 0.8333, 0.2625], ["H", 0.6667, 0.6667, 0.2625], ["H", 0.6667, 0.1667, 0.2625], ["H", 0.8333, 0.5, 0.2625], ["H", 0.0, 0.8333, 0.2625], ["H", 1.0, 0.3333, 0.2625], ["O", 0.1983, 0.3415, 0.9615], ["Sn", 0.3225, 0.832, 0.8904], ["O", 0.5429, 0.8372, 0.8261], ["O", 0.1683, 0.835, 0.6512], ["N", 0.6993, 0.6474, 0.7101], ["O", 0.6518, 0.1904, 0.8464], ["O", 0.4105, 0.4519, 0.9081], ["O", 0.6732, 0.8459, 0.957], ["O", 0.219, 0.0663, 0.7524], ["O", 0.5336, 0.6195, 0.8448], ["O", 0.0441, 0.7688, 0.7982], ["N", 0.8062, 0.9256, 0.8681], ["Ti", 0.2593, 0.1744, 0.8216], ["Sn", 0.83, 0.8232, 0.9406], ["Ti", 0.8927, 0.241, 0.7299], ["N", 0.7683, 0.3973, 0.7952], ["O", 0.9135, 0.9452, 0.758], ["O", 0.1865, 0.1497, 0.9065], ["Sn", 0.6777, 0.5109, 0.6754], ["Sn", 0.8365, 0.6153, 0.8019], ["O", 0.6121, 0.5301, 0.8031], ["Sn", 0.0729, 0.3103, 0.785], ["N", 0.8974, 0.1436, 0.8095], ["Ti", 0.5249, 0.5335, 0.7364], ["O", 0.6368, 0.3169, 0.9606], ["O", 0.1769, 0.4267, 0.9064], ["Sn", 0.587, 0.8027, 0.8658], ["Ti", 0.1861, 0.8928, 0.7774], ["Sn", 0.6639, 0.0309, 0.6802], ["N", 0.1683, 0.1607, 0.6979], ["Ti", 0.4149, 0.1949, 0.7279], ["O", 0.6944, 0.6856, 0.9052], ["Sn", 0.109, 0.5097, 0.8763], ["O", 0.3812, 0.9559, 0.8556], ["O", 0.7631, 0.8079, 0.8029], ["O", 0.0078, 0.3381, 0.6967], ["O", 0.053, 0.2106, 0.7458], ["O", 0.568, 0.1019, 0.7928], ["O", 0.081, 0.2525, 0.8635], ["Ti", 0.179, 0.6702, 0.6642], ["O", 0.3874, 0.4747, 0.7106], ["N", 0.9929, 0.4963, 0.9573], ["N", 0.8153, 0.6869, 0.6531], ["N", 0.9863, 0.8319, 0.9118], ["Sn", 0.0048, 0.1761, 0.6734], ["O", 0.0702, 0.4418, 0.8137], ["O", 0.9614, 0.3696, 0.757], ["O", 0.6695, 0.865, 0.6533], ["N", 0.8377, 0.0226, 0.6981], ["O", 0.5402, 0.1647, 0.7449], ["Sn", 0.8021, 0.83, 0.6802], ["Sn", 0.8595, 0.3172, 0.8231], ["O", 0.4959, 0.3132, 0.6971], ["Sn", 0.8209, 0.3224, 0.9438], ["O", 0.3248, 0.6763, 0.648], ["O", 0.4887, 0.6128, 0.7668], ["Sn", 0.7143, 0.3307, 0.8815], ["Ti", 0.8019, 0.9745, 0.7813], ["O", 0.5039, 0.0129, 0.9588], ["O", 0.1222, 0.6772, 0.9012], ["O", 0.3149, 0.0069, 0.7043], ["Ti", 0.0683, 0.0582, 0.7341], ["Ti", 0.9578, 0.092, 0.847], ["O", 0.5098, 0.9296, 0.7185], ["Sn", 0.1679, 0.9952, 0.674], ["O", 0.5212, 0.8622, 0.9017], ["Ti", 0.5626, 0.9925, 0.7575], ["N", 0.909, 0.3805, 0.8652], ["Sn", 0.8606, 0.7728, 0.8752], ["Sn", 0.3349, 0.3359, 0.6764], ["O", 0.6034, 0.8662, 0.7747], ["Sn", 0.6196, 0.4955, 0.9301], ["Ti", 0.3124, 0.4872, 0.9407], ["O", 0.1083, 0.7879, 0.7403], ["O", 0.0052, 0.0042, 0.6501], ["Ti", 0.5735, 0.7085, 0.8024], ["O", 0.4891, 0.5024, 0.9599], ["O", 0.7479, 0.2229, 0.703], ["O", 0.3354, 0.1431, 0.9585], ["O", 0.8487, 0.1943, 0.6506], ["N", 0.8264, 0.6018, 0.8484], ["O", 0.0006, 0.9897, 0.9598], ["N", 0.8289, 0.1533, 0.9584], ["Ti", 0.4898, 0.1566, 0.9338], ["O", 0.3018, 0.6673, 0.8664], ["O", 0.3341, 0.995, 0.9132], ["Ti", 0.5331, 0.4514, 0.8387], ["O", 0.7583, 0.0905, 0.7543], ["O", 0.4976, 0.4749, 0.6516], ["O", 0.347, 0.882, 0.7636], ["O", 0.7152, 0.3698, 0.6535], ["O", 0.3161, 0.1628, 0.6502], ["O", 0.175, 0.3266, 0.6504], ["Ti", 0.5878, 0.2909, 0.7821], ["Ti", 0.4806, 0.0797, 0.8285], ["N", 0.8049, 0.6438, 0.9583], ["O", 0.5338, 0.3064, 0.9075], ["O", 0.2305, 0.2773, 0.7962], ["O", 0.1428, 0.8284, 0.9586], ["O", 0.3448, 0.3064, 0.8534], ["N", 0.0177, 0.5104, 0.6511], ["O", 0.4937, 0.3569, 0.7543], ["O", 0.9936, 0.876, 0.704], ["O", 0.2262, 0.6958, 0.7025], ["O", 0.0818, 0.0428, 0.8342], ["Sn", 0.9877, 0.6554, 0.9359], ["O", 0.8268, 0.6299, 0.7585], ["Ti", 0.2483, 0.3102, 0.889], ["Ti", 0.879, 0.389, 0.677], ["Ti", 0.3035, 0.8524, 0.723], ["O", 0.4811, 0.2595, 0.8175], ["O", 0.8054, 0.483, 0.9141], ["O", 0.8776, 0.5292, 0.7018], ["Ti", 0.9148, 0.6842, 0.7254], ["Sn", 0.1641, 0.9998, 0.9343], ["N", 0.6671, 0.1749, 0.9133], ["Sn", 0.6564, 0.0041, 0.9361], ["N", 0.6988, 0.4867, 0.8561], ["O", 0.3352, 0.6439, 0.9578], ["O", 0.5236, 0.0249, 0.6535], ["O", 0.2887, 0.0273, 0.8069]]}, "structure_after_r2scan": {"lattice_angstrom": [[9.567, 5.524, 0.0], [-9.567, 5.524, 0.0], [0.0, 0.0, 45.909]], "sites_fractional": [["Ga", 0.0013, 0.5009, 0.6106], ["Ga", 0.1683, 0.8353, 0.6092], ["Ga", 0.0016, 0.0007, 0.609], ["Ga", 0.1698, 0.3351, 0.6099], ["Ga", 0.3382, 0.6691, 0.6087], ["Ga", 0.3356, 0.1671, 0.6103], ["Ga", 0.503, 0.5005, 0.6113], ["Ga", 0.6659, 0.8354, 0.6131], ["Ga", 0.5053, 0.0027, 0.6138], ["Ga", 0.674, 0.3372, 0.6126], ["Ga", 0.8341, 0.6711, 0.6136], ["Ga", 0.8358, 0.1703, 0.6101], ["N", 0.1686, 0.6689, 0.5964], ["N", 0.3382, 0.0011, 0.5978], ["N", 0.169, 0.1679, 0.5962], ["N", 0.3371, 0.5001, 0.597], ["N", 0.5041, 0.8382, 0.5973], ["N", 0.5051, 0.3338, 0.598], ["N", 0.6658, 0.6696, 0.5978], ["N", 0.8337, 0.0011, 0.5975], ["N", 0.669, 0.1702, 0.5977], ["N", 0.8356, 0.5051, 0.5976], ["N", 0.0009, 0.8337, 0.5969], ["N", 0.0037, 0.3352, 0.5965], ["Ga", 0.1664, 0.6667, 0.5541], ["Ga", 0.3349, 0.0003, 0.5549], ["Ga", 0.167, 0.1669, 0.5541], ["Ga", 0.3342, 0.4998, 0.5544], ["Ga", 0.5016, 0.8351, 0.5549], ["Ga", 0.5014, 0.3336, 0.555], ["Ga", 0.6667, 0.6676, 0.5553], ["Ga", 0.8326, 0.9997, 0.5548], ["Ga", 0.6664, 0.1673, 0.5551], ["Ga", 0.8333, 0.501, 0.5551], ["Ga", 0.9992, 0.8324, 0.5545], ["Ga", 0.0005, 0.3336, 0.5543], ["N", 0.0, 0.5, 0.5406], ["N", 0.1667, 0.8333, 0.5406], ["N", 0.0, 0.0, 0.5406], ["N", 0.1667, 0.3333, 0.5406], ["N", 0.3333, 0.6667, 0.5406], ["N", 0.3333, 0.1667, 0.5406], ["N", 0.5, 0.5, 0.5406], ["N", 0.6667, 0.8333, 0.5406], ["N", 0.5, 0.0, 0.5406], ["N", 0.6667, 0.3333, 0.5406], ["N", 0.8333, 0.6667, 0.5406], ["N", 0.8333, 0.1667, 0.5406], ["Ga", 0.0, 0.5, 0.498], ["Ga", 0.1667, 0.8333, 0.498], ["Ga", 0.0, 0.0, 0.498], ["Ga", 0.1667, 0.3333, 0.498], ["Ga", 0.3333, 0.6667, 0.498], ["Ga", 0.3333, 0.1667, 0.498], ["Ga", 0.5, 0.5, 0.498], ["Ga", 0.6667, 0.8333, 0.498], ["Ga", 0.5, 0.0, 0.498], ["Ga", 0.6667, 0.3333, 0.498], ["Ga", 0.8333, 0.6667, 0.498], ["Ga", 0.8333, 0.1667, 0.498], ["N", 0.1667, 0.6667, 0.4841], ["N", 0.3333, 1.0, 0.4841], ["N", 0.1667, 0.1667, 0.4841], ["N", 0.3333, 0.5, 0.4841], ["N", 0.5, 0.8333, 0.4841], ["N", 0.5, 0.3333, 0.4841], ["N", 0.6667, 0.6667, 0.4841], ["N", 0.8333, 1.0, 0.4841], ["N", 0.6667, 0.1667, 0.4841], ["N", 0.8333, 0.5, 0.4841], ["N", 0.0, 0.8333, 0.4841], ["N", 1.0, 0.3333, 0.4841], ["Ga", 0.1667, 0.6667, 0.4414], ["Ga", 0.3333, 1.0, 0.4414], ["Ga", 0.1667, 0.1667, 0.4414], ["Ga", 0.3333, 0.5, 0.4414], ["Ga", 0.5, 0.8333, 0.4414], ["Ga", 0.5, 0.3333, 0.4414], ["Ga", 0.6667, 0.6667, 0.4414], ["Ga", 0.8333, 1.0, 0.4414], ["Ga", 0.6667, 0.1667, 0.4414], ["Ga", 0.8333, 0.5, 0.4414], ["Ga", 0.0, 0.8333, 0.4414], ["Ga", 1.0, 0.3333, 0.4414], ["N", 0.0, 0.5, 0.4275], ["N", 0.1667, 0.8333, 0.4275], ["N", 0.0, 0.0, 0.4275], ["N", 0.1667, 0.3333, 0.4275], ["N", 0.3333, 0.6667, 0.4275], ["N", 0.3333, 0.1667, 0.4275], ["N", 0.5, 0.5, 0.4275], ["N", 0.6667, 0.8333, 0.4275], ["N", 0.5, 0.0, 0.4275], ["N", 0.6667, 0.3333, 0.4275], ["N", 0.8333, 0.6667, 0.4275], ["N", 0.8333, 0.1667, 0.4275], ["Ga", 0.0, 0.5, 0.3849], ["Ga", 0.1667, 0.8333, 0.3849], ["Ga", 0.0, 0.0, 0.3849], ["Ga", 0.1667, 0.3333, 0.3849], ["Ga", 0.3333, 0.6667, 0.3849], ["Ga", 0.3333, 0.1667, 0.3849], ["Ga", 0.5, 0.5, 0.3849], ["Ga", 0.6667, 0.8333, 0.3849], ["Ga", 0.5, 0.0, 0.3849], ["Ga", 0.6667, 0.3333, 0.3849], ["Ga", 0.8333, 0.6667, 0.3849], ["Ga", 0.8333, 0.1667, 0.3849], ["N", 0.1667, 0.6667, 0.3709], ["N", 0.3333, 1.0, 0.3709], ["N", 0.1667, 0.1667, 0.3709], ["N", 0.3333, 0.5, 0.3709], ["N", 0.5, 0.8333, 0.3709], ["N", 0.5, 0.3333, 0.3709], ["N", 0.6667, 0.6667, 0.3709], ["N", 0.8333, 1.0, 0.3709], ["N", 0.6667, 0.1667, 0.3709], ["N", 0.8333, 0.5, 0.3709], ["N", 0.0, 0.8333, 0.3709], ["N", 1.0, 0.3333, 0.3709], ["H", 0.3333, 1.0, 0.3487], ["H", 0.1667, 0.1667, 0.3487], ["H", 0.3333, 0.5, 0.3487], ["H", 0.5, 0.8333, 0.3487], ["H", 0.6667, 0.6667, 0.3487], ["H", 0.6667, 0.1667, 0.3487], ["H", 0.8333, 0.5, 0.3487], ["H", 0.0, 0.8333, 0.3487], ["H", 1.0, 0.3333, 0.3487], ["Ga", 0.9999, 0.5, 0.999], ["Ga", 0.163, 0.8306, 0.9998], ["Ga", 0.9991, 0.9976, 0.0007], ["Ga", 0.1655, 0.3316, 0.0009], ["Ga", 0.3313, 0.6631, 0.9983], ["Ga", 0.3324, 0.1645, 0.9994], ["Ga", 0.4965, 0.4993, 0.0002], ["Ga", 0.6623, 0.831, 0.002], ["Ga", 0.5015, 0.0003, 0.9991], ["Ga", 0.6611, 0.3307, 0.0018], ["Ga", 0.824, 0.6616, 0.9983], ["Ga", 0.8345, 0.1632, 0.0005], ["N", 0.1667, 0.6663, 0.0131], ["N", 0.3323, 0.9973, 0.013], ["N", 0.1664, 0.1636, 0.0137], ["N", 0.3323, 0.4998, 0.0146], ["N", 0.4947, 0.832, 0.0135], ["N", 0.4947, 0.3314, 0.014], ["N", 0.6622, 0.6638, 0.0145], ["N", 0.8333, 0.9967, 0.0148], ["N", 0.6651, 0.1652, 0.0145], ["N", 0.8299, 0.4988, 0.0137], ["N", 0.9947, 0.8275, 0.0137], ["N", 0.0003, 0.334, 0.0142], ["Ga", 0.1669, 0.6665, 0.0559], ["Ga", 0.3335, 0.9995, 0.056], ["Ga", 0.1669, 0.1664, 0.0564], ["Ga", 0.3335, 0.5006, 0.0565], ["Ga", 0.4985, 0.8331, 0.0562], ["Ga", 0.499, 0.3332, 0.0566], ["Ga", 0.6666, 0.666, 0.0566], ["Ga", 0.8338, 1.0, 0.0569], ["Ga", 0.6664, 0.1663, 0.0566], ["Ga", 0.8333, 0.5005, 0.0561], ["Ga", 0.9988, 0.8319, 0.0561], ["Ga", 0.0001, 0.3339, 0.0564], ["N", 0.0, 0.5, 0.0705], ["N", 0.1667, 0.8333, 0.0705], ["N", 0.0, 0.0, 0.0705], ["N", 0.1667, 0.3333, 0.0705], ["N", 0.3333, 0.6667, 0.0705], ["N", 0.3333, 0.1667, 0.0705], ["N", 0.5, 0.5, 0.0705], ["N", 0.6667, 0.8333, 0.0705], ["N", 0.5, 0.0, 0.0705], ["N", 0.6667, 0.3333, 0.0705], ["N", 0.8333, 0.6667, 0.0705], ["N", 0.8333, 0.1667, 0.0705], ["Ga", 0.0, 0.5, 0.1131], ["Ga", 0.1667, 0.8333, 0.1131], ["Ga", 0.0, 0.0, 0.1131], ["Ga", 0.1667, 0.3333, 0.1131], ["Ga", 0.3333, 0.6667, 0.1131], ["Ga", 0.3333, 0.1667, 0.1131], ["Ga", 0.5, 0.5, 0.1131], ["Ga", 0.6667, 0.8333, 0.1131], ["Ga", 0.5, 0.0, 0.1131], ["Ga", 0.6667, 0.3333, 0.1131], ["Ga", 0.8333, 0.6667, 0.1131], ["Ga", 0.8333, 0.1667, 0.1131], ["N", 0.1667, 0.6667, 0.1271], ["N", 0.3333, 1.0, 0.1271], ["N", 0.1667, 0.1667, 0.1271], ["N", 0.3333, 0.5, 0.1271], ["N", 0.5, 0.8333, 0.1271], ["N", 0.5, 0.3333, 0.1271], ["N", 0.6667, 0.6667, 0.1271], ["N", 0.8333, 1.0, 0.1271], ["N", 0.6667, 0.1667, 0.1271], ["N", 0.8333, 0.5, 0.1271], ["N", 0.0, 0.8333, 0.1271], ["N", 1.0, 0.3333, 0.1271], ["Ga", 0.1667, 0.6667, 0.1697], ["Ga", 0.3333, 1.0, 0.1697], ["Ga", 0.1667, 0.1667, 0.1697], ["Ga", 0.3333, 0.5, 0.1697], ["Ga", 0.5, 0.8333, 0.1697], ["Ga", 0.5, 0.3333, 0.1697], ["Ga", 0.6667, 0.6667, 0.1697], ["Ga", 0.8333, 1.0, 0.1697], ["Ga", 0.6667, 0.1667, 0.1697], ["Ga", 0.8333, 0.5, 0.1697], ["Ga", 0.0, 0.8333, 0.1697], ["Ga", 1.0, 0.3333, 0.1697], ["N", 0.0, 0.5, 0.1837], ["N", 0.1667, 0.8333, 0.1837], ["N", 0.0, 0.0, 0.1837], ["N", 0.1667, 0.3333, 0.1837], ["N", 0.3333, 0.6667, 0.1837], ["N", 0.3333, 0.1667, 0.1837], ["N", 0.5, 0.5, 0.1837], ["N", 0.6667, 0.8333, 0.1837], ["N", 0.5, 0.0, 0.1837], ["N", 0.6667, 0.3333, 0.1837], ["N", 0.8333, 0.6667, 0.1837], ["N", 0.8333, 0.1667, 0.1837], ["Ga", 0.0, 0.5, 0.2263], ["Ga", 0.1667, 0.8333, 0.2263], ["Ga", 0.0, 0.0, 0.2263], ["Ga", 0.1667, 0.3333, 0.2263], ["Ga", 0.3333, 0.6667, 0.2263], ["Ga", 0.3333, 0.1667, 0.2263], ["Ga", 0.5, 0.5, 0.2263], ["Ga", 0.6667, 0.8333, 0.2263], ["Ga", 0.5, 0.0, 0.2263], ["Ga", 0.6667, 0.3333, 0.2263], ["Ga", 0.8333, 0.6667, 0.2263], ["Ga", 0.8333, 0.1667, 0.2263], ["N", 0.1667, 0.6667, 0.2402], ["N", 0.3333, 1.0, 0.2402], ["N", 0.1667, 0.1667, 0.2402], ["N", 0.3333, 0.5, 0.2402], ["N", 0.5, 0.8333, 0.2402], ["N", 0.5, 0.3333, 0.2402], ["N", 0.6667, 0.6667, 0.2402], ["N", 0.8333, 1.0, 0.2402], ["N", 0.6667, 0.1667, 0.2402], ["N", 0.8333, 0.5, 0.2402], ["N", 0.0, 0.8333, 0.2402], ["N", 1.0, 0.3333, 0.2402], ["H", 0.3333, 1.0, 0.2625], ["H", 0.1667, 0.1667, 0.2625], ["H", 0.3333, 0.5, 0.2625], ["H", 0.5, 0.8333, 0.2625], ["H", 0.6667, 0.6667, 0.2625], ["H", 0.6667, 0.1667, 0.2625], ["H", 0.8333, 0.5, 0.2625], ["H", 0.0, 0.8333, 0.2625], ["H", 1.0, 0.3333, 0.2625], ["O", 0.197, 0.3378, 0.9617], ["Sn", 0.3277, 0.8279, 0.8895], ["O", 0.5451, 0.8318, 0.8297], ["O", 0.1663, 0.8291, 0.6511], ["N", 0.6936, 0.6382, 0.7104], ["O", 0.6632, 0.1762, 0.8471], ["O", 0.4071, 0.446, 0.9072], ["O", 0.6617, 0.838, 0.9621], ["O", 0.2156, 0.0547, 0.7513], ["O", 0.5278, 0.6025, 0.8412], ["O", 0.04, 0.7576, 0.7982], ["N", 0.8096, 0.9059, 0.8636], ["Ti", 0.2592, 0.1529, 0.822], ["Sn", 0.825, 0.8453, 0.9374], ["Ti", 0.891, 0.2288, 0.7296], ["N", 0.7729, 0.3835, 0.7965], ["O", 0.9143, 0.9334, 0.7588], ["O", 0.194, 0.1496, 0.9076], ["Sn", 0.6736, 0.5012, 0.6759], ["Sn", 0.8343, 0.6018, 0.8013], ["O", 0.6098, 0.487, 0.8011], ["Sn", 0.0723, 0.2902, 0.7844], ["N", 0.8959, 0.1252, 0.8086], ["Ti", 0.5195, 0.5264, 0.7366], ["O", 0.6413, 0.3228, 0.9607], ["O", 0.1739, 0.42, 0.9063], ["Sn", 0.5931, 0.7774, 0.8686], ["Ti", 0.1823, 0.8796, 0.7765], ["Sn", 0.6616, 0.0232, 0.6802], ["N", 0.1656, 0.1526, 0.6975], ["Ti", 0.4129, 0.1906, 0.7286], ["O", 0.6821, 0.6739, 0.8997], ["Sn", 0.1094, 0.5115, 0.8777], ["O", 0.3743, 0.9575, 0.8557], ["O", 0.7489, 0.7864, 0.8014], ["O", 0.005, 0.3296, 0.6965], ["O", 0.0513, 0.1979, 0.7449], ["O", 0.573, 0.0953, 0.7923], ["O", 0.0691, 0.2286, 0.8645], ["Ti", 0.1795, 0.665, 0.6638], ["O", 0.3796, 0.4648, 0.7111], ["N", 0.9903, 0.5033, 0.9578], ["N", 0.8137, 0.6781, 0.6539], ["N", 0.9895, 0.8317, 0.9111], ["Sn", 0.0029, 0.1673, 0.6733], ["O", 0.0747, 0.422, 0.813], ["O", 0.9584, 0.3538, 0.7571], ["O", 0.6674, 0.8577, 0.6537], ["N", 0.8359, 0.0146, 0.6983], ["O", 0.5371, 0.1604, 0.7456], ["Sn", 0.7971, 0.8195, 0.6807], ["Sn", 0.8663, 0.3048, 0.824], ["O", 0.4953, 0.3077, 0.6969], ["Sn", 0.8238, 0.3247, 0.9446], ["O", 0.3261, 0.6698, 0.6483], ["O", 0.4851, 0.6039, 0.7675], ["Sn", 0.7178, 0.3274, 0.882], ["Ti", 0.796, 0.9594, 0.7814], ["O", 0.5265, 0.0208, 0.9579], ["O", 0.1277, 0.6772, 0.9024], ["O", 0.3116, 0.9973, 0.7038], ["Ti", 0.0626, 0.0418, 0.7337], ["Ti", 0.9583, 0.0715, 0.8459], ["O", 0.5106, 0.9249, 0.7174], ["Sn", 0.1668, 0.9887, 0.6737], ["O", 0.5188, 0.8511, 0.8998], ["Ti", 0.5631, 0.9913, 0.7576], ["N", 0.9136, 0.3829, 0.865], ["Sn", 0.8686, 0.7624, 0.8746], ["Sn", 0.3328, 0.3291, 0.6767], ["O", 0.5931, 0.8624, 0.7768], ["Sn", 0.6208, 0.4956, 0.9293], ["Ti", 0.3109, 0.482, 0.9406], ["O", 0.1022, 0.7744, 0.7398], ["O", 0.0034, 0.9969, 0.65], ["Ti", 0.5609, 0.7074, 0.8034], ["O", 0.4868, 0.4959, 0.9595], ["O", 0.745, 0.2136, 0.7032], ["O", 0.3425, 0.1396, 0.9587], ["O", 0.847, 0.1867, 0.6507], ["N", 0.8206, 0.5922, 0.8473], ["O", 0.0081, 0.9887, 0.96], ["N", 0.839, 0.1637, 0.9602], ["Ti", 0.4951, 0.1467, 0.9342], ["O", 0.2957, 0.6603, 0.8647], ["O", 0.3393, 0.9899, 0.9138], ["Ti", 0.5272, 0.4319, 0.838], ["O", 0.7572, 0.0746, 0.7537], ["O", 0.4956, 0.4696, 0.652], ["O", 0.3459, 0.8726, 0.762], ["O", 0.7133, 0.3624, 0.6536], ["O", 0.3149, 0.1571, 0.6503], ["O", 0.1739, 0.3207, 0.6507], ["Ti", 0.5913, 0.294, 0.784], ["Ti", 0.4941, 0.0694, 0.8292], ["N", 0.802, 0.6585, 0.956], ["O", 0.5396, 0.3037, 0.9079], ["O", 0.226, 0.2522, 0.7962], ["O", 0.1452, 0.8278, 0.9589], ["O", 0.3406, 0.2928, 0.8531], ["N", 0.0162, 0.5045, 0.6515], ["O", 0.4868, 0.3499, 0.7536], ["O", 0.9903, 0.8678, 0.7039], ["O", 0.2215, 0.6858, 0.7021], ["O", 0.086, 0.0227, 0.8351], ["Sn", 0.9831, 0.6596, 0.9358], ["O", 0.8243, 0.6147, 0.758], ["Ti", 0.2451, 0.303, 0.8885], ["Ti", 0.8765, 0.3802, 0.6771], ["Ti", 0.308, 0.8462, 0.7218], ["O", 0.4832, 0.2383, 0.8202], ["O", 0.8081, 0.4911, 0.9128], ["O", 0.8714, 0.5168, 0.702], ["Ti", 0.9149, 0.6745, 0.7253], ["Sn", 0.1682, 0.9968, 0.9345], ["N", 0.6791, 0.178, 0.9138], ["Sn", 0.691, 0.0065, 0.934], ["N", 0.6951, 0.4772, 0.8556], ["O", 0.331, 0.6355, 0.9584], ["O", 0.5215, 0.0176, 0.6535], ["O", 0.2886, 0.0135, 0.8043]]}, "definitions": "The barrier for holes is the channel's valence edge less the insulator's, and that for electrons is the insulator's conduction edge less the channel's. By our own rule, the glass's valence edge passes over one filled level for every 20 anions, which in oxides usually puts it 0.2 to 0.7 eV under the highest, and with nitrogen can put it further. Its conduction edge passes over up to as many empty levels that are spread over fewer than ten atoms.", "run_times": ["r²SCAN and HSE06 on the channel's crystal (4 atoms): 11 s on 16 vCPUs (Intel Xeon).", "melt, quench and vibrations of the glass with PET-MAD, 6 runs (107 atoms): 877 to 2,845 s each on 4 vCPUs (AMD EPYC, Intel Xeon).", "r²SCAN relaxation of the glass in the DFT code, 6 runs (107 atoms): 274 to 1,668 s each on 16 vCPUs (AMD EPYC, Intel Xeon).", "levels of the glass in the DFT code, once with HSE06 and twice with dielectric-dependent PBE0, 6 runs (107 atoms): 598 to 853 s each on 16 vCPUs (Intel Xeon).", "melt and quench of the insulator on the channel with PET-MAD, 10 runs (289 atoms): 1,271 to 1,899 s each on 16 vCPUs (AMD EPYC).", "r²SCAN relaxation of the stack in the DFT code, 10 runs (379 atoms): 464 to 1,783 s each on 16 vCPUs (AMD EPYC, Intel Xeon)."]}